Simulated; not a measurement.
{"formula": "CaTi(BO3)2", "space_group": "R-3", "property": "orbital make-up of the electronic states", "method": {"name": "r²SCAN, with Löwdin's projections of the states", "program": "our DFT code", "known_error": "In our tests on 61 crystals, our DFT code and VASP agreed within 0.05 eV on a centre and 1 point on a share nine times in ten, but another choice of orbitals often changes a share by 10 to 60% of itself, and typically moves a centre by 0.1 eV, or by 0.3 for an early metal's d and 0.7 for a metal's p."}, "notes": ["Our DFT code projects the states on free atoms' orbitals, made orthogonal by Löwdin's method, and our own script averages over energy, so counts and shares are approximate.", "A shell's centre is the mean energy of the middle 80% of its filled states, over all its element's atoms, and its marks are the means around their 10% and 90% points. Its count includes its share of the bonds, so a formally empty shell has one too.", "What a shell has below the lowest energy that is counted, as in the 2s bands of N, O and F, is left out, so its count can be short.", "Energies are from the valence-band top, and states are counted down to −12 eV. A shell may have gaps between its marks, so its centre is a mean and needn't be a level. Weight in a distant band can pull a mark far out, and the centre too.", "The shares of the highest filled and the lowest empty state are means over any states that are degenerate with them. Those within 0.3 eV can differ, since a flatter band nearby can outweigh that state.", "The rest of the states lies in shells that aren't named, such as most elements' outer s, or in no orbital, as between the atoms. Most metals' empty p shells aren't projected on, so their neighbours' counts and shares take in part of that weight.", "The empty d shell of Ca is projected on for the shares, and not for the counts.", "The d shell of Ca is wide enough to take in part of the neighbours' states, so its weight in the filled states can be too high.", "The remaining notes are on the crystal's structure and ground state.", "In a wide-gap oxide of Ti, V, Nb, Ta, Mo or W, the gap in r²SCAN is typically 0 to 15% below the measured edge of absorption, by our tests."], "values": {"filled_shells": {"Ti 3d": {"electrons_per_atom": 1.9, "centre_eV": -3.39, "lower_mark_eV": -5.9, "upper_mark_eV": -0.9}, "B 2p": {"electrons_per_atom": 1.0, "centre_eV": -4.32, "lower_mark_eV": -5.3, "upper_mark_eV": -2.5}, "O 2p": {"electrons_per_atom": 5.0, "centre_eV": -2.57, "lower_mark_eV": -5.5, "upper_mark_eV": -0.5}}, "shares_within_0.3_eV_of_the_valence_band_top_percent": {"O 2p": 95, "Ti 3d": 2, "Ca 3d": 1, "B 2p": 1, "the rest": 2}, "shares_within_0.3_eV_of_the_conduction_band_bottom_percent": {"Ti 3d": 83, "O 2p": 11, "B 2p": 2, "Ca 3d": 1, "the rest": 2}, "shares_of_the_highest_filled_state_percent": {"O 2p": 98, "the rest": 1}, "shares_of_the_lowest_empty_state_percent": {"Ti 3d": 84, "O 2p": 8, "B 2p": 5, "Ca 3d": 2, "the rest": 2}}, "structure": {"cell": {"a": 4.816, "c": 15.602}, "sites": [["Ca", "3a", 0, 0, 0], ["Ti", "3b", 0, 0, 0.5], ["B", "6c", 0, 0, 0.2385], ["O", "18f", 0.0273, 0.4082, 0.9071]], "relaxed_in": "r²SCAN", "starting_structure": "a calculated one, made by putting other elements into a structure from the Materials Project or the Crystallography Open Database and relaxing it with the learned potential PET-OMat"}, "ground_state": {"method": "r²SCAN", "program": "our DFT code", "energy_above_hull_meV_per_atom": 7, "magnetic_order": "none"}, "run_times": {"this_property": ["Our DFT code, r²SCAN single point with density of states, 2 runs (10 atoms, 6×6×6 k-mesh, 14×14×14 k-mesh for the density of states): 13 s each on 16 vCPUs (AMD EPYC).", "Of these, the runs added for the analysis of the shells (methods run: r²SCAN) used 3.5 vCPU-minutes.", "Of these, the runs added for the analysis of the band edges (methods run: r²SCAN) used 3.5 vCPU-minutes.", "A calculation may also rest on runs that weren't added for it."]}}